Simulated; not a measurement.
{"formula": "SrInF5", "space_group": "C2/c", "property": "Seebeck coefficient against doping and temperature", "of": {"carriers": "electrons"}, "method": {"name": "Boltzmann equation at a constant relaxation time, on HSE06's bands with spin–orbit coupling, as our own script fitted them to its levels and r²SCAN's", "program": "The DFT code and BoltzTraP2 26.3.1", "known_error": "In our only tests with gaps over 1 eV in r²SCAN, on three oxides and TiCoSb, whose gaps reach 2.2 eV, it fell short of all 14 measured coefficients, typically by a third."}, "notes": ["BoltzTraP2 interpolated the bands from 318 k-points that symmetry leaves distinct, and misses further points near the edges by about 3 meV.", "Each mass is that of one parabolic band with as many electrons and the same conductivity or Seebeck coefficient.", "The values without an axis are for grains of all orientations side by side. In so low a symmetry the axes are the conductivity's principal ones, which are found anew at each doping and temperature.", "While one sign of carrier conducts, the coefficient depends on how the relaxation time changes with energy, and not on its length. The second set of values has scattering in proportion to the density of states, which in doped crystals missed measurements by more, nearly always falling short, and sometimes had the wrong sign.", "The highest power factor is sought among the dopings of 10¹⁷ to 10²¹ per cm³ that give the coefficient the carriers' own sign, and leave the Fermi level within 0.5 eV of the gap.", "Doping only moves the Fermi level in the static crystal's bands, which is crude at 10²¹ per cm³. Phonon drag and polarons are left out, and whether the crystal can be so doped or so heated isn't calculated.", "The remaining notes are on the crystal's structure and ground state.", "The gap of a halide in r²SCAN is typically 25 to 35% too narrow, by our tests."], "caution": "Some of these results are doubtful; see the notes after them.", "structure": {"cell": {"a": 9.679, "b": 6.948, "c": 8.185, "beta": 115.09}, "sites": [["Sr", "4e", 0, 0.4575, 0.25], ["In", "4a", 0, 0, 0], ["F", "4e", 0, 0.0839, 0.25], ["F", "8f", 0.0089, 0.2977, 0.9716], ["F", "8f", 0.2307, 0.0175, 0.6183]], "relaxed_in": "r²SCAN", "starting_structure": "a calculated one from the Alexandria database"}, "values": {"net_doping_per_cm3": [1e+18, 1e+19, 1e+20, 1e+21], "seebeck_coefficient_microvolt_per_K": {"300 K": [-430, -237, -82, null], "600 K": [-520, -324, -144, null], "900 K": [-574, -377, -189, null]}, "seebeck_coefficient_with_scattering_by_density_of_states_microvolt_per_K": {"300 K": [-381, -193, -55, null], "600 K": [-471, -276, -105, null], "900 K": [-523, -326, -143, null]}, "seebeck_coefficient_by_axis_microvolt_per_K": {"best conducting": {"300 K": [-431, -238, -84, null], "600 K": [-522, -326, -147, null], "900 K": [-578, -381, -194, null]}, "second": {"300 K": [-429, -236, -81, null], "600 K": [-518, -322, -142, null], "900 K": [-570, -373, -188, null]}, "third": {"300 K": [-430, -237, -82, null], "600 K": [-520, -324, -144, null], "900 K": [-573, -376, -185, null]}}, "conductivity_over_relaxation_time_1e18_per_ohm_m_s": {"300 K": [0.045, 0.45, 4.4, null], "600 K": [0.044, 0.44, 4.3, null], "900 K": [0.043, 0.43, 4.2, null]}, "conductivity_over_relaxation_time_by_axis_1e18_per_ohm_m_s": {"best conducting": {"300 K": [0.047, 0.47, 4.6, null], "600 K": [0.046, 0.46, 4.5, null], "900 K": [0.045, 0.45, 4.5, null]}, "second": {"300 K": [0.045, 0.45, 4.3, null], "600 K": [0.043, 0.43, 4.2, null], "900 K": [0.041, 0.41, 4.0, null]}, "third": {"300 K": [0.044, 0.44, 4.2, null], "600 K": [0.043, 0.43, 4.2, null], "900 K": [0.041, 0.41, 4.0, null]}}, "fermi_level_above_the_conduction_band_bottom_eV": {"300 K": [-0.06, 0.0, 0.12, null], "600 K": [-0.18, -0.06, 0.1, null], "900 K": [-0.32, -0.14, 0.07, null]}, "conductivity_mass_in_electron_masses": {"300 K": [0.62, 0.62, 0.64, null], "600 K": [0.64, 0.64, 0.66, null], "900 K": [0.66, 0.66, 0.68, null]}, "seebeck_mass_in_electron_masses": {"300 K": [0.61, 0.61, 0.62, null], "600 K": [0.62, 0.62, 0.62, null], "900 K": [0.62, 0.62, 0.63, null]}, "highest_power_factor_over_relaxation_time_1e10_W_per_m_K2_s": {"300 K": 3.2, "600 K": 8.9, "900 K": 16}, "doping_at_that_power_factor_per_cm3": {"300 K": 4e+19, "600 K": 1e+20, "900 K": 2e+20}, "seebeck_coefficient_at_that_power_factor_microvolt_per_K": {"300 K": -130, "600 K": -134, "900 K": -135}, "gap_of_these_bands_eV": 7.33}, "ground_state": {"method": "r²SCAN", "program": "dft", "energy_above_hull_meV_per_atom": 47, "magnetic_order": "none"}, "notes_on_the_results": {"notes": ["The bands are r²SCAN's, corrected by a fit to HSE06's own levels at 61 k-points. Near the edges the fit misses a point that is left out of it by about 22 meV, on average.", "The bands have a gap of 7.33 eV, against a gap of 5.99 eV in r²SCAN with spin–orbit coupling.", "Within 0.3 eV of their bottom, the conduction bands have minima at Γ (one valley). Near the valence band's top the fit misses one of HSE06's own levels by 76 meV.", "A null Seebeck coefficient at one doping is where the Fermi level would lie over 0.5 eV beyond the gap, which wasn't calculated."]}, "run_times": {"this_property": ["r²SCAN+SOC single point with band energies, 6 runs (14 atoms, 45 k-points): from 10 s (bands at 5 k-points) to 45 s (bands at 107 k-points) on 16 vCPUs (AMD EPYC), summing to 2.8 min.", "Gaussian-process model of a hybrid's correction to the bands, 5 runs: 2 to 4 s each on 4 vCPUs (AMD EPYC), summing to 14 s.", "HSE06+SOC single point with band energies, 4 runs (14 atoms, 16 k-points, light settings): from 74 s (bands at 12 k-points) to 93 s (bands at 18 k-points) on 16 vCPUs (AMD EPYC), summing to 5.5 min.", "BoltzTraP2, band interpolation and Boltzmann transport (14 atoms, 20 bands, 318 irreducible k-points): 12 s on 4 vCPUs (AMD EPYC).", "BoltzTraP2, band interpolation and search for valleys (14 atoms, 20 bands, 318 irreducible k-points): 5 s on 4 vCPUs (AMD EPYC).", "Together these used 2.3 vCPU-hours."]}}